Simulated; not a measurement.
{"formula": "Pb2(IO3)(PO4)", "space_group": "P2_1/c", "property": "relaxed structure and formation energy", "method": {"name": "r²SCAN", "program": "dft", "known_error": "On oxides and halides in our tests, it missed measured formation enthalpies by 0.07 eV per atom and volumes by 1% on average. Its competing phases and elements may have used any of our builds. Put on one zero, their energies agreed within 0.13 meV per atom in nine of ten, but about one magnetic run in fifty ended in another state."}, "notes": ["The values with spin–orbit coupling rest on a further run, with no atom moved. All the others leave it out. In our tests on four compounds of Pb, formation energies lay 0.12 eV per atom below measured enthalpies on average without the coupling, and 0.03 below with it.", "The hull is built from a list of measured and predicted phases of these elements, in the same method. Most of those were relaxed by a learned potential and then loosely by DFT, which in a few left the potential's cell as it was.", "Without spin–orbit coupling, which lowers free atoms of Tl, Pb, Bi and Po, the cohesive energy is too high.", "A label such as Pb1 counts that element's sites, in the structure's order.", "Our list of phases has no other structure of this formula, so none was compared.", "The gap in r²SCAN is typically 20 to 30% too narrow, by our tests.", "With spin–orbit coupling a gap in r²SCAN is usually too narrow, so it needn't be nearer the real one than the gap without."], "caution": "Some of these results are doubtful; see the notes after them.", "structure": {"cell": {"a": 7.348, "b": 6.86, "c": 13.782, "beta": 107.08}, "sites": [["Pb", "4e", 0.1201, 0.1611, 0.2088], ["Pb", "4e", 0.2684, 0.6334, 0.0479], ["P", "4e", 0.2142, 0.1558, 0.9963], ["I", "4e", 0.3686, 0.6281, 0.32], ["O", "4e", 0.0755, 0.1978, 0.5248], ["O", "4e", 0.1368, 0.0846, 0.8863], ["O", "4e", 0.1793, 0.5485, 0.2058], ["O", "4e", 0.2217, 0.6731, 0.8463], ["O", "4e", 0.2418, 0.513, 0.5736], ["O", "4e", 0.4075, 0.2406, 0.5126], ["O", "4e", 0.4928, 0.2604, 0.2486]], "relaxed_in": "r²SCAN", "before_relaxation": {"source": "a measured one from the Crystallography Open Database", "space_group": "P2_1/c", "cell": {"a": 7.374, "b": 6.814, "c": 13.7, "beta": 106.36}, "sites": [["Pb", "4e", 0.1238, 0.1483, 0.2115], ["Pb", "4e", 0.2667, 0.6327, 0.0433], ["P", "4e", 0.216, 0.1534, 0.9964], ["I", "4e", 0.37, 0.6287, 0.3147], ["O", "4e", 0.0747, 0.1954, 0.5207], ["O", "4e", 0.1418, 0.073, 0.8888], ["O", "4e", 0.1843, 0.5435, 0.2036], ["O", "4e", 0.2319, 0.6605, 0.84], ["O", "4e", 0.2419, 0.5076, 0.5779], ["O", "4e", 0.4042, 0.2366, 0.509], ["O", "4e", 0.4866, 0.2499, 0.2563]]}}, "values": {"formation_energy_eV_per_atom": -1.473, "energy_above_hull_meV_per_atom": 0, "cohesive_energy_eV_per_atom": 4.22, "band_gap_eV": 3.72, "gap_is_direct": true, "least_direct_gap_eV": 3.72, "density_g_per_cm3": 6.84, "volume_Å3_per_atom": 15.09, "magnetic_order": "none", "formation_energy_with_spin_orbit_eV_per_atom": -1.402, "band_gap_with_spin_orbit_eV": 3.53, "least_direct_gap_with_spin_orbit_eV": 3.53, "dimensions_of_bonding": 3, "is_polar": false, "nearest_neighbours_Å": {"P–O": 1.54, "I–O": 1.82, "Pb–O": 2.47}, "neighbours": {"Pb1": "9 O at 2.58 to 2.98 Å", "Pb2": "8 O at 2.47 to 2.97 Å", "P": "4 O (2 at 1.54, 1 at 1.55 and 1 at 1.56 Å)", "I": "3 O (1 at 1.82, 1 at 1.84 and 1 at 1.85 Å) [IO₃ trigonal pyramid]", "O1": "1 P at 1.56 Å and 3 Pb (1 at 2.47, 1 at 2.64 and 1 at 2.65 Å)", "O2": "1 P at 1.54 Å and 2 Pb at 2.58 and 2.98 Å", "O3 and O4": "1 I at 1.84 to 1.85 Å and 3 Pb at 2.52 to 2.93 Å", "O5": "1 P at 1.55 Å and 2 Pb at 2.47 and 2.58 Å", "O6": "1 P at 1.54 Å and 2 Pb at 2.84 and 2.86 Å", "O7": "1 I at 1.82 Å and 2 Pb at 2.72 and 2.97 Å"}, "shortest_distances_of_other_pairs_Å": {"Pb–P": 3.2}, "lowest_mixture_of_other_formulas": [{"formula": "Pb3(PO4)2", "space_group": "C2/c", "share_of_atoms": 0.591, "formation_energy_eV_per_atom": -2.068, "structure_is_from": "the Materials Project"}, {"formula": "Pb(IO3)2", "space_group": "Pbcn", "share_of_atoms": 0.409, "formation_energy_eV_per_atom": -0.604, "structure_is_from": "the Materials Project"}], "energy_above_that_mixture_meV_per_atom": -5}, "measured": ["Measured at an unlisted temperature: a = 7.374 Å, b = 6.814 Å, c = 13.700 Å and β = 106.36° (Zhang et al., Chemical Communications, 2019; COD 7125651). The relaxed volume is 0.5% larger. In the measured cell, the relaxed fractional coordinates put every atom within 0.16 Å of its measured place.", "Measured: volume 15.01 Å³/atom (293 K, diffraction)."], "notes_on_the_results": {"notes": ["DFT reaches this structure both by itself and after a learned potential has taken the relaxation's first steps. No distortion of lower symmetry was looked for, except any that an order of spins or orbitals brings, so the crystal may be unstable against one.", "Through its 9 O, Pb1 shares faces with 2 Pb, edges with 2 Pb, 1 P and 1 I, and corners with 4 Pb, 2 P and 3 I. Through its 8 O, Pb2 shares edges with 4 Pb, 1 P and 1 I, and corners with 4 Pb, 3 P and 1 I. Through its 4 O, P shares edges with 2 Pb, and corners with 5 Pb. Through its 3 O, I shares edges with 2 Pb, and corners with 4 Pb.", "The formation energy is relative to fcc Pb, black P (measured enthalpies usually start from red P or else from white P, which lies higher), solid I₂ and O₂ molecules.", "The relaxed crystal is itself among the listed phases, and the Materials Project or the COD lists a sample in its space group.", "No moments survive from a start with parallel spins.", "The band gap is direct, at a point near k = (0.45, 0, −0.37). The valence bands are as high at the zone-boundary point k = (0.5, 0, 0), to within 0.01 eV. Here k is in the reciprocal axes of the conventional cell.", "Its band edges weren't searched for again with spin–orbit coupling, so its gap with that may be too wide."]}, "run_times": {"relaxation_and_ground_state": ["The learned potential PET-MAD, first guess at the structure, which DFT may not use (44 atoms): 12 s on 4 vCPUs (Intel Xeon).", "r²SCAN single point, 2 runs (44 atoms, 18 k-points, spin-polarised): 19 to 22 s each on 16 vCPUs (AMD EPYC).", "r²SCAN single point (44 atoms, 12 k-points): 17 s on 4 vCPUs (AMD EPYC).", "r²SCAN relaxation, 4 runs (44 atoms): from 19 s (12 k-points, 7 steps) to 35 s (18 k-points, 11 steps) on 16 vCPUs (AMD EPYC), summing to 1.7 min.", "r²SCAN single point with band energies, 3 runs (44 atoms, 18 k-points): from 24 s (bands at 37 k-points) to 30 s (bands at 59 k-points) on 16 vCPUs (AMD EPYC), summing to 84 s.", "r²SCAN+SOC single point with band energies (44 atoms, 12 k-points, bands at 15 k-points): 48 s on 16 vCPUs (AMD EPYC).", "Together these used 76 vCPU-minutes."]}}